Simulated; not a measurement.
{"formula": "CoUS3", "space_group": "Pnma", "property": "orbital make-up of the electronic states", "method": {"name": "r²SCAN, with Löwdin's projections of the states", "program": "our DFT code", "known_error": "In our tests on 61 crystals, our DFT code and VASP agreed within 0.05 eV on a centre and 1 point on a share nine times in ten, but another choice of orbitals often changes a share by 10 to 60% of itself, and typically moves a centre by 0.1 eV, or by 0.3 for an early metal's d and 0.7 for a metal's p."}, "notes": ["Our DFT code projects the states on free atoms' orbitals, made orthogonal by Löwdin's method, and our own script averages over energy, so counts and shares are approximate.", "A shell's centre is the mean energy of the middle 80% of its filled states, over all its element's atoms, and its marks are the means around their 10% and 90% points. Its count includes its share of the bonds, so a formally empty shell has one too.", "Energies are from the Fermi level, and states are counted down to −12 eV, or −17 for U 6d and S 3p. A shell may have gaps between its marks, so its centre is a mean and needn't be a level. Weight in a distant band can pull a mark far out, and the centre too.", "In reality the 5f states of U are much changed by spin–orbit coupling and by correlation, which are left out, so their figures are only a rough guide.", "Densities of states are of both spins, and are converged to about 5%, except beside narrow peaks and in dips. Those at the Fermi level are averaged over about 0.1 eV, so beside a steep edge they take in its tail.", "The rest of the states lies in shells that aren't named, such as most elements' outer s, or in no orbital, as between the atoms. Most metals' empty p shells aren't projected on, so their neighbours' counts and shares take in part of that weight.", "The d shell of U is wide enough to take in part of the neighbours' states, so its weight in the filled states and at the Fermi level can be too high.", "The remaining notes are on the crystal's structure and ground state.", "A partly filled 5f shell has several states in r²SCAN, and a calculation can end in one that is up to 0.1 eV per atom above the lowest, with another gap and another ranking of the magnetic orders.", "The ground state's moments on uranium are the spins alone, without the orbital moments that spin–orbit coupling brings. The real moments on uranium, and their order, may be quite different, or they may vanish.", "r²SCAN puts the filled 5f levels of uranium too high and the empty ones too low, which can close a gap, and then makes its magnetic order unreliable.", "Without a U, r²SCAN can turn an insulating sulfide or selenide with moments into a metal, as r²SCAN did GaV₄S₈ in our tests, though most such metals had no gap in HSE06 either.", "r²SCAN can give a metal moments that are too large, or that the real one lacks, and can choose the wrong order."], "values": {"filled_shells": {"Co 3d": {"electrons_per_atom": 7.7, "centre_eV": -1.82, "lower_mark_eV": -4.3, "upper_mark_eV": -0.7}, "U 6d": {"electrons_per_atom": 2.4, "centre_eV": null, "lower_mark_eV": null, "upper_mark_eV": -2.1}, "U 5f": {"electrons_per_atom": 2.9, "centre_eV": -1.06, "lower_mark_eV": -3.4, "upper_mark_eV": -0.3}, "S 3p": {"electrons_per_atom": 4.5, "centre_eV": -3.73, "lower_mark_eV": -5.8, "upper_mark_eV": -1.5}}, "states_at_the_fermi_level_per_eV_per_atom": 0.28, "mean_states_per_eV_per_atom_in_ranges_from_the_fermi_level": {"−1.5 to 0 eV": 1.05, "−0.3 to 0 eV": 0.32, "0 to 0.3 eV": 0.3, "0 to 1.5 eV": 0.89}, "shares_at_the_fermi_level_percent": {"U 5f": 41, "S 3p": 28, "Co 3d": 23, "U 6d": 4, "the rest": 4}, "states_at_the_fermi_level_per_eV_per_atom_of_its_element": {"Co 3d": 0.32, "U 6d": 0.051, "U 5f": 0.56, "S 3p": 0.13}}, "structure": {"cell": {"a": 7.027, "b": 8.642, "c": 5.943}, "sites": [["Co", "4a", 0, 0, 0], ["U", "4c", 0.1232, 0.25, 0.4375], ["S", "4c", 0.4701, 0.25, 0.6307], ["S", "8d", 0.1735, 0.5523, 0.6702]], "relaxed_in": "r²SCAN", "starting_structure": "a calculated one from the Open Quantum Materials Database"}, "ground_state": {"method": "r²SCAN", "program": "our DFT code", "energy_above_hull_meV_per_atom": 20, "magnetic_order": "ferromagnetic"}, "notes_on_the_results": {"notes": ["Part of U 6d lies far down, among the s bands, which pull its lower mark down to −13.3 eV, and can pull its centre too, which comes out at −5.85 eV, so neither is given as a value.", "Within 1.5 eV of the Fermi level the density of states, per eV and atom and averaged over about 0.1 eV, is highest (2.11) at +1.25 eV. Within 1.5 eV of the Fermi level it is lowest (0.25) at +0.30 eV."]}, "run_times": {"this_property": ["Our DFT code, r²SCAN single point with density of states (20 atoms, 120 k-points, 880-point k-mesh for the density of states, spin-polarised): 2.2 min on 16 vCPUs (AMD EPYC)."]}}